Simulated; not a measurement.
{"material": "amorphous Sn₁₃Se₈₇", "nominal_atomic_percent": {"Se": 87.0, "Sn": 13.0}, "how_its_cells_were_made": "A learned potential (a NEP) cooled 6 melts of about 100 atoms (starting temperature 1200 K) at 0.7 K/ps, under 0.3 GPa, and another, PET-MAD, annealed them. VASP, in r²SCAN+rVV10 without spin, then relaxed each glass's atoms and volume at 0 K. The melts were cooled under a load, which was chosen to bring six trial glasses near their measured densities. So fast a quench leaves more disorder than a real glass has, and the composition may really crystallise or unmix.", "cell": "Number 5 of 6. One cell's values scatter about the glass's.", "atoms_in_the_cell": {"Se": 87, "Sn": 13}, "structure": {"method": "A learned potential's quench, last relaxed in r²SCAN+rVV10 by our DFT code.", "cubic_cell_side_angstrom": 14.536, "positions_angstrom": {"Se": [[13.28, 13.03, 2.82], [11.1, 6.39, 10.51], [4.88, 9.6, 5.81], [0.67, 7.0, 13.83], [10.69, 6.09, 4.64], [8.55, 3.86, 14.13], [10.14, 8.23, 9.38], [2.35, 4.43, 6.0], [4.62, 10.74, 2.2], [13.03, 8.57, 6.94], [6.32, 6.94, 0.94], [4.93, 3.53, 3.75], [0.48, 6.71, 3.13], [4.81, 10.49, 13.03], [3.77, 3.31, 1.7], [3.84, 7.68, 11.19], [10.77, 13.98, 6.24], [7.89, 0.17, 1.34], [4.34, 13.77, 4.83], [3.97, 6.8, 1.13], [8.82, 5.94, 7.57], [1.4, 10.19, 5.06], [11.73, 8.02, 13.9], [3.1, 3.87, 12.73], [6.27, 14.14, 12.37], [14.36, 13.75, 12.53], [8.72, 10.4, 1.91], [13.71, 6.45, 7.73], [11.81, 6.0, 0.58], [12.07, 9.4, 3.13], [10.84, 2.64, 7.88], [10.1, 0.45, 4.22], [7.29, 1.1, 6.64], [14.35, 1.1, 5.75], [13.62, 2.84, 13.82], [8.14, 12.4, 8.82], [7.4, 5.93, 11.59], [8.81, 6.51, 3.22], [8.08, 4.14, 6.32], [3.77, 1.0, 1.23], [0.49, 3.84, 0.82], [7.31, 3.12, 9.97], [7.54, 10.31, 7.91], [5.4, 11.88, 0.29], [10.99, 12.67, 11.29], [6.24, 3.65, 13.78], [9.46, 10.69, 5.44], [11.06, 3.16, 2.27], [6.31, 13.55, 6.12], [12.95, 4.87, 6.15], [11.47, 10.57, 12.21], [3.54, 3.86, 10.42], [11.52, 11.88, 5.52], [6.08, 9.44, 9.57], [1.15, 13.4, 2.67], [14.15, 6.57, 11.79], [12.64, 1.74, 9.07], [1.6, 12.19, 0.76], [5.25, 6.19, 7.6], [12.58, 12.5, 0.69], [9.3, 8.06, 14.28], [2.61, 11.04, 12.38], [8.33, 9.7, 12.97], [0.44, 13.8, 10.24], [13.84, 10.27, 12.17], [9.08, 13.66, 14.14], [0.42, 9.88, 7.19], [10.48, 12.34, 9.03], [7.43, 1.0, 9.05], [1.34, 9.92, 1.3], [14.37, 3.32, 9.36], [10.88, 3.63, 11.87], [0.18, 2.53, 2.82], [5.7, 4.02, 6.91], [0.72, 1.02, 13.62], [7.0, 2.51, 3.35], [3.48, 11.7, 8.43], [14.44, 8.6, 10.64], [0.22, 13.46, 6.57], [3.25, 1.19, 8.21], [8.3, 11.81, 3.75], [4.34, 0.38, 11.22], [11.45, 1.35, 11.89], [6.49, 8.18, 4.89], [2.96, 8.49, 4.86], [10.96, 2.67, 4.57], [10.93, 0.62, 14.09]], "Sn": [[9.66, 4.33, 9.56], [13.27, 10.0, 0.96], [3.11, 6.41, 13.26], [8.0, 8.29, 10.8], [5.99, 1.15, 14.44], [8.65, 4.14, 2.15], [0.35, 4.53, 4.43], [12.44, 6.92, 2.96], [1.27, 2.53, 7.36], [2.84, 12.91, 10.62], [2.8, 13.59, 6.86], [5.25, 5.76, 10.14], [6.57, 9.08, 2.44]]}}, "density": {"method": "The volume that VASP's r²SCAN+rVV10 gave after the learned potential's quench.", "known_error": "It was about 4% under the measured density in 32 chalcogenide glasses and films.", "g_per_cm3": 4.55}, "thermal_conductivity": {"method": "Calculated by the harmonic theory of Allen and Feldman, in r²SCAN+rVV10 without spin, by our plane-wave PAW DFT code. That relaxed the cell's atoms again at its volume, to 0.003 eV/Å, and found its force constants by perturbation theory, at 300 eV and Γ. They were interpolated to 4×4×4 wavevectors, with the long-ranged forces of the Born charges. A mode's diffusivity sums its couplings to the others by the heat flux, and we gave that sum's delta function a Gaussian's standard deviation of 0.33 meV, which is four spacings of the lower half of the modes. The modes have Bose–Einstein statistics, and the structure is frozen at every temperature. Anharmonicity, the long free paths of sound waves, any electrons' heat and a film's interfaces are left out.", "known_error": "It usually reads low, and it failed its check on changes. For about 35 chalcogenide glasses and films at room temperature, it gave a median of about 0.75 of the measured value, and 0.6 to 1.15 for eight in ten. Most bulk selenides read about 0.7, as did Ge₂Sb₂Te₅, the best-measured film, while one laboratory's films and two Te-rich glasses mostly read high. It followed the changes among bulk Ge–Ga–Se glasses, but among like tellurides it did worse than assuming none. Other temperatures are unchecked, and many such glasses soften or crystallise below 600 K.", "at_300_k_w_per_m_k": 0.134, "along_x_y_and_z_at_300_k_w_per_m_k": [0.137, 0.122, 0.142], "by_temperature_w_per_m_k": {"100 K": 0.124, "150 K": 0.129, "200 K": 0.132, "250 K": 0.133, "300 K": 0.134, "400 K": 0.134, "500 K": 0.135, "600 K": 0.135}}, "dielectric_response": {"method": "Perturbation theory in r²SCAN+rVV10 by our DFT code, on one shifted k-point, with the ions' part from the harmonic modes at Γ. One soft mode can dominate that part in a cell.", "known_error": "These weren't checked against measurements, and defect levels in a quenched cell's gap can inflate them. In 99 chalcogenide cells the electronic constant was a median 6% above that of a method in VASP, and the static one 9%. In this cell, the program warned that the k-points may be too few for this response.", "electronic_dielectric_constant": 8.45, "static_dielectric_constant": 12.4, "mean_born_charges_e": {"Se": -0.43, "Sn": 2.9}}, "run_times": ["r²SCAN+rVV10 relaxation, perturbation theory with a field and Allen–Feldman sums in our DFT code (100 atoms): 1,103 s on 16 vCPUs (AMD EPYC)."]}